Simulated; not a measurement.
{"formula": "Mg", "space_group": "P6_3/mmc", "property": "relaxed structure and ground state", "method": {"name": "PBEsol", "program": "dft", "in_general": "The crystal is relaxed with density functional theory in a plane-wave PAW code, using PBEsol, a GGA functional, with spin. DFT starts from a learned potential's guess (PET-MAD or PET-OMat) where that lies near the starting structure, and from the starting structure too where the guess goes far. A few collinear magnetic orders are tried wherever a moment survives, and the relaxation keeps the starting symmetry unless such an order lowers it. All this is at 0 K, for perfectly ordered crystals, without zero-point energy, spin–orbit coupling, a Hubbard U or long-range dispersion forces."}, "structure": {"cell": {"a": 3.175, "c": 5.157}, "sites": [["Mg", "2c", "1/3", "2/3", 0.25]], "relaxed_in": "PBEsol", "starting_structure": "a measured one from the Crystallography Open Database", "before_relaxation": {"space_group": "P6_3/mmc", "cell": {"a": 3.209, "c": 5.21}, "sites": [["Mg", "2c", "1/3", "2/3", 0.25]]}}, "values": {"volume_Å3_per_atom": 22.51, "density_g_per_cm3": 1.79, "formation_energy_eV_per_atom": 0.0, "band_gap_eV": 0.0, "magnetic_order": "none"}, "measured": ["Measured at 298 K: a = 3.209 Å and c = 5.210 Å (Straumanis, Journal of Applied Physics, 1949; COD 9012001). The relaxed volume is 3.1% smaller."], "notes_on_the_results": {"notes": ["Relaxed Mg: space group P6_3/mmc, 2 atoms in the primitive cell, 22.51 Å³ per atom, 1.79 g/cm³", "Neighbours: Mg has 12 Mg (6 at 3.16 and 6 at 3.18 Å) [anticuboctahedron].", "Formation energy: 0.000 eV per atom, from hcp Mg (space group P6_3/mmc).", "Magnetism: no moments survive from a start with parallel spins.", "Band gap (PBEsol): none, so it is a metal. The density of states at the Fermi level, averaged over about 0.1 eV, is 0.42 per eV per atom."]}, "run_times": {"this_calculation": ["PBEsol single point (2 atoms, 245 k-points, spin-polarised): 1 s on 4 vCPUs (AMD EPYC).", "PBEsol relaxation, 2 runs (2 atoms): 3 s (2,560 k-points, 4 steps) and 7 s (5,733 k-points, 5 steps) on 4 vCPUs (AMD EPYC).", "PBEsol single point with band energies (2 atoms, 1,152 k-points, bands at 356 k-points): 2 s on 4 vCPUs (AMD EPYC).", "Together these used 52 vCPU-seconds."]}}